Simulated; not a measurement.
{"formula": "PtV4S8", "space_group": "P6_3/mmc", "property": "electric field gradients and quadrupole couplings", "method": {"name": "r²SCAN", "program": "dft", "known_error": "In our tests on 74 crystals, none a known magnet or with a U, 83 quadrupole couplings lay typically 10% from the measured ones, but small ones can be far off, and in four salts with nearly degenerate d orbitals Fe's Mössbauer splittings were mostly 1.6 to 3 times too large."}, "notes": ["The gradients are for atoms at rest. Vzz is the tensor's principal value of largest size. A coupling is the size of eQVzz/h, for the isotope's tabulated quadrupole moment Q (Stone, IAEA, INDC(NDS)-0833, 2021). A site's number counts its element's sites in the structure's order.", "Spin–orbit coupling is left out, which can move the gradients at and beside Pt. In our tests it moved some heavy elements' by next to nothing, and Bi's in Bi₂Se₃ by over half.", "The gradients are those of the magnetic state, whose order, uneven filling of the orbitals or slight distortion can give a site a gradient or an asymmetry that the structure's symmetry forbids. Where it makes a site's atoms differ, the largest is given. An NQR line leaves out the hyperfine field of that order, which would split it.", "The remaining notes are on the crystal's structure and ground state.", "Without a U, r²SCAN can turn an insulating sulfide or selenide with moments into a metal, as r²SCAN did GaV₄S₈ in our tests, though most such metals had no gap in HSE06 either.", "r²SCAN can give a metal moments that are too large, or that the real one lacks, and can choose the wrong order."], "caution": "Some of these results are doubtful; see the notes after them.", "values": {"sites": {"Pt": {"Vzz_1e21_V_per_m2": null}, "V1": {"Vzz_1e21_V_per_m2": -2.07, "asymmetry": 0.0, "Vzz_axis": "along c", "isotope": "51V", "quadrupole_coupling_size_MHz": 2.61, "highest_NQR_line_MHz": 0.558}, "V2": {"Vzz_1e21_V_per_m2": -2.6, "asymmetry": 0.12, "Vzz_axis": "along c", "isotope": "51V", "quadrupole_coupling_size_MHz": 3.26, "highest_NQR_line_MHz": 0.699}, "S1": {"Vzz_1e21_V_per_m2": -3.55, "asymmetry": 0.0, "isotope": "33S", "quadrupole_coupling_size_MHz": 5.96, "highest_NQR_line_MHz": 2.98}, "S2": {"Vzz_1e21_V_per_m2": 8.11, "asymmetry": 0.44, "isotope": "33S", "quadrupole_coupling_size_MHz": 13.6, "highest_NQR_line_MHz": 7.02}}}, "structure": {"cell": {"a": 6.422, "c": 11.978}, "sites": [["Pt", "2a", 0, 0, 0], ["V", "2b", 0, 0, 0.25], ["V", "6h", 0.4894, 0.9788, 0.25], ["S", "4f", "1/3", "2/3", 0.1222], ["S", "12k", 0.168, 0.336, 0.6308]], "relaxed_in": "r²SCAN", "starting_structure": "a guess, made by putting other elements into a known structure and scaling its cell"}, "ground_state": {"method": "r²SCAN", "program": "dft", "energy_above_hull_meV_per_atom": 104, "magnetic_order": "antiferromagnetic"}, "notes_on_the_results": {"notes": ["In 10²¹ V/m², Vzz comes out as −1.92 (asymmetry 0.00) at Pt. That isn't given as a value, since it's what is left of large parts that cancel, on which our codes have disagreed.", "By Löwdin's projections, V1's d orbitals hold 3.90 electrons, and dxy + dx²−y² − (dxz + dyz)/2 − dz² is −0.01, with z along the axis of Vzz; V2's d orbitals hold 3.92 electrons, and dxy + dx²−y² − (dxz + dyz)/2 − dz² is 0.00, with z along the axis of Vzz. These counts move charge from anions to cations, so they compare only between sites with like neighbours, and to about 0.03 electron. A positive imbalance makes Vzz more positive, but uneven p orbitals, which aren't counted, often outweigh it.", "At S1 and S2, a coarser mesh of k-points may change the gradient by up to a quarter, or by 0.04 × 10²¹ V/m² where it is small.", "The remaining notes are on the crystal's structure and ground state.", "Another structure of this formula, one built by analogy in space group P-1, lies 49 meV per atom below the crystal."]}, "run_times": {"this_property": ["r²SCAN single point with electric field gradients, 2 runs (26 atoms, spin-polarised): 2.1 min (196 k-points) and 3.2 min (320 k-points) on 16 vCPUs (Intel Xeon).", "r²SCAN single point (26 atoms, 320 k-points, spin-polarised): 3.1 min on 16 vCPUs (Intel Xeon).", "Together these used 2.2 vCPU-hours."]}}